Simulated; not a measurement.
{"formula": "MgInF3", "space_group": "Pm-3m", "property": "spin–orbit splittings at the band edges", "method": {"name": "r²SCAN with spin–orbit coupling", "program": "dft", "known_error": "In our tests on 11 semiconductors with no atom heavier than tellurium, r²SCAN's split-off energies were typically 5% under the measured ones (in Carrier and Wei, arXiv:cond-mat/0403409), while its gaps are usually too narrow, and its spin splittings have had only one test against measurement (Sakano et al., arXiv:1205.3005)."}, "notes": ["The bands, and so the gap, were made self-consistent with spin–orbit coupling, with no atom moved.", "The crystal has an inversion, which with time reversal keeps every level twofold, so no band's spins are split.", "The remaining notes are on the crystal's structure and ground state.", "The gap of a halide in r²SCAN is typically 25 to 35% too narrow, by our tests."], "structure": {"cell": {"a": 4.073}, "sites": [["Mg", "1a", 0, 0, 0], ["In", "1b", 0.5, 0.5, 0.5], ["F", "3d", 0.5, 0, 0]], "relaxed_in": "r²SCAN", "starting_structure": "a calculated one from the Alexandria database"}, "values": {"r²SCAN_gap_without_the_coupling_eV": 3.15, "r²SCAN_gap_with_the_coupling_eV": 3.13, "valence_top_at": "M", "conduction_bottom_at": "X", "valence_spin_splitting_meV": 0, "valence_spin_splitting_coefficient_α_eV_Å": 0, "conduction_spin_splitting_meV": 0, "conduction_spin_splitting_coefficient_α_eV_Å": 0}, "ground_state": {"method": "r²SCAN", "program": "dft", "energy_above_hull_meV_per_atom": 95, "magnetic_order": "none"}, "notes_on_the_results": {"notes": ["Without the coupling, neither edge is a threefold level that lies clear of the other bands, so no split-off energy is given."]}, "run_times": {"this_property": ["r²SCAN+SOC single point with band energies (5 atoms, 128 k-points, with a search for the band edges over many further k-points): 6 s on 4 vCPUs (Intel Xeon)."]}}